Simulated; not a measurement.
{"formula": "Y4Ga2C", "space_group": "I4/mmm", "property": "optical response and colour of a metal", "method": {"name": "r²SCAN", "program": "dft", "known_error": "In our tests on 21 metals, its reflectance near 633 nm missed the measured one by 4 percentage points in the median, but by 19 to 28 in copper, TiN and AuAl₂, and in an earlier test by 38 in VN."}, "notes": ["The spectrum is that of independent particles, without local fields or spin–orbit coupling. The free electrons' damping isn't calculated, but taken as 0.1 eV. The transitions between bands are smeared by 0.1 eV, and their lifetimes, which would smooth peaks and dips, are left out.", "A reflectance is a flat surface's at normal incidence, and the colour is that of its mirror reflection in daylight. They and ε are means over polarisations. The film is free-standing and has that mean ε, and the sunlight is AM1.5G. The sphere is far smaller than the wavelength, and a value for a range is a mean over photon energy. The dip is the lowest clear local minimum from 390 to 750 nm, and its place is only rough."], "caution": "Some of these results are doubtful; see the notes after them.", "structure": {"cell": {"a": 4.885, "c": 14.126}, "sites": [["Y", "4c", 0, 0.5, 0], ["Y", "4e", 0, 0, 0.1728], ["Ga", "4e", 0, 0, 0.377], ["C", "2a", 0, 0, 0]], "relaxed_in": "r²SCAN", "starting_structure": "a calculated one from the Alexandria database"}, "values": {"unscreened_plasma_energy_of_free_electrons_eV": null, "polarisation_of_plasmon_and_onset": "none, as they are those of the mean ε", "lowest_plasmon_eV": null, "interband_onset_eV": null, "reflectance_percent": {"450 nm": 48, "550 nm": 49, "633 nm": 56, "650 nm": 56}, "permittivity_at_633_nm": {"ε1": -0.49, "ε2": 22}, "dip_in_reflectance": {"wavelength_nm": 440, "reflectance_percent": 47}, "interband_ε2": {"0.5 eV": 16, "0.75 eV": 19, "1 eV": 24, "1.25 eV": 21, "1.5 eV": 27, "2 eV": 21, "3 eV": 15, "5 eV": 6.5}, "plasmonic_quality_−ε1/ε2_at_633_nm": 0.02, "colour_CIELAB": {"L*": 76, "a*": 3, "b*": 2, "C*": 4}, "sunlight_absorbed_by_an_opaque_piece_percent": 48, "daylight_through_a_10_nm_film_percent": 25, "width_of_hyperbolic_range_eV": 0.0, "absorption_of_a_small_sphere_in_water_um2_per_um3": {"400 to 700 nm": 14, "700 to 1350 nm": 3.5}, "mean_interband_ε2_from_800_to_2500_nm": 22}, "ground_state": {"method": "r²SCAN", "program": "dft", "energy_above_hull_meV_per_atom": 102, "magnetic_order": "none"}, "notes_on_the_results": {"notes": ["In this method it is a semimetal, whose few free carriers depend on how the Fermi level is smeared. Their plasma energy comes out about 0.9 eV (0.7 across c and 1.2 along c), which is too rough to count as a value, and the plasmon gets none either.", "Up to 8 eV, the mean ε₂ of the transitions between bands has local peaks of 30 at 1.7 eV and 4.4 at 6.4 eV. It is already over 1 at 0.3 eV, the lowest energy that is looked at, so no onset is given.", "At 633 nm, by axis, ε is 3.5 + 20i across c and −8.4 + 26i along c. Depending on the polarisation, it reflects 51% across c and 64% along c, a contrast of 13 points.", "The absorption of a small sphere of it in water has no strong, clear peak between 0.5 and 5 eV, but rises to 83 μm² per μm³ by 5 eV. The sphere's plasmon needs ε₁ near −3.5 and a small ε₂.", "From 1.79 eV to 2.29 eV, ε₁ is negative for one polarisation and positive for another, and that is the widest of several such stretches. But to count as hyperbolic it has to be larger in size than ε₂ in both, and no such range is 0.05 eV wide. Within that stretch it comes nearest at 2.15 eV, where ε is 3.7 + 18i across c and −3.7 + 17i along c.", "The remaining notes are on the crystal's structure and ground state.", "The ground state's bands, in r²SCAN, touch or overlap only slightly, and that functional can close a real gap."]}, "run_times": {"this_property": ["r²SCAN single point with independent-particle optics (7 atoms, 400 k-points, 200-point k-mesh for the optics, 105 bands, k·p interpolation between the k-points): 65 s on 4 vCPUs (Intel Xeon)."]}}